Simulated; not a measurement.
{"formula": "Ba2CuAu6Ge", "space_group": "R-3m", "property": "Mössbauer parameters", "of": {"nucleus": "197Au"}, "method": {"name": "r²SCAN", "program": "dft", "known_error": "Those of linear gold(I) were 11 to 38% too small, and those of square-planar gold(III) up to 1.9 mm/s off, most of all where the measured one is near zero."}, "notes": ["Spin–orbit coupling is left out, which can move the gradients at and beside Au. In our tests it moved some heavy elements' by next to nothing, and Bi's in Bi₂Se₃ by over half.", "The line was fitted to shifts from −1.47 to +2.45 mm/s, so one outside that range may be further off."], "values": {"sites": {"Au": {"isomer_shift_mm_per_s": null, "quadrupole_splitting_mm_per_s": -2.9, "Vzz_1e21_V_per_m2": -27.2, "asymmetry": 0.22, "Vzz_axis": "towards a neighbouring Ge"}}}, "structure": {"cell": {"a": 6.842, "c": 17.838}, "sites": [["Ba", "6c", 0, 0, 0.2815], ["Cu", "3a", 0, 0, 0], ["Au", "18h", 0.1402, 0.8598, 0.1068], ["Ge", "3b", 0, 0, 0.5]], "relaxed_in": "r²SCAN", "starting_structure": "a calculated one from the Alexandria database"}, "ground_state": {"method": "r²SCAN", "program": "dft", "energy_above_hull_meV_per_atom": 66, "magnetic_order": "none"}, "notes_on_the_results": {"notes": ["The parameters are for atoms at rest. Velocities are for the γ ray of 77.3 keV. The splitting has the sign of eQVzz, for the ground level's tabulated quadrupole moment Q of +547 mb (Stone, IAEA, INDC(NDS)-0833, 2021).", "At Au the isomer shift comes out as +4.33 mm/s.", "By Löwdin's projections in the DFT code, Au's d orbitals hold 9.71 electrons, and dxy + dx²−y² − (dxz + dyz)/2 − dz² is +0.09, with z along the axis of Vzz. These counts move charge from anions to cations, so they compare only between sites with like neighbours, and to about 0.03 electron. A positive imbalance makes Vzz more positive, but uneven p orbitals, which aren't counted, often outweigh it.", "The isomer shift is against a source in Pt, from the density at the nucleus by a straight line that is fitted to the measured shifts of 12 sites. It misses those by nearly a fifth of their range, so the shift isn't given as a value.", "The remaining notes are on the crystal's structure and ground state.", "The crystal's relaxation began in space group C2/m with 10 atoms in the primitive cell, and ended within 0.03 Å of the higher symmetry of space group R-3m."]}, "run_times": {"this_property": ["r²SCAN single point with electric field gradients (10 atoms, 12×12×12 k-mesh): 51 s on 16 vCPUs (Intel Xeon).", "r²SCAN single point with electric field gradients on a coarser k-mesh as a check (10 atoms, 800 k-points): 80 s on 16 vCPUs (Intel Xeon).", "r²SCAN single point (10 atoms, 384 k-points): 38 s on 16 vCPUs (Intel Xeon).", "Together these used 45 vCPU-minutes."]}}